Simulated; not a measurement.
{"film": "amorphous In–Ga–Zn oxide (In:Ga:Zn = 3:2:1)", "defect": "one H in an oxygen vacancy", "method": "Plane-wave PAW DFT in VASP 6.6.1, with the potentials In_d, Ga_d_GW, Zn, O and H, at 450 eV, in a periodic amorphous cell of about 72 metal atoms, made self-consistent at the one k-point (¼, ¼, ¼). Each run begins with a rough one in PBEsol, which in a charged cell gives a BRMIX warning, as it starts from neutral atoms. Every run is a single point at a structure that r²SCAN relaxed in our DFT code, in a cell that a learned potential had quenched. A defect's structure is a minimum from a search about one site. It needn't be the lowest there, nor its charge the stable one. The cell has one defect for about 100 O, and a uniform background cancels any charge. Its O are matched to the perfect film's by the least movement, which also names any vacant site, and a distance from the defect is from the nearest of that site and its H. r²SCAN and LAK are meta-GGAs, and HSE06 is a screened hybrid. A shift is a core electron's binding energy, as XPS sees it, less its element's mean in the perfect cell. An initial-state shift has no hole, and is that of the depth of r²SCAN's 1s level, for the metals too. A shift with the hole comes from the cost in total energy of taking an electron from one atom's O 1s, In 3d, Ga 2p or Zn 2p shell and out of the cell, while the valence electrons relax, without spin, and the atoms and the other core electrons are held. That cost less the 1s level's depth is set against its mean over eight O, or two atoms of that metal, drawn at random from the perfect cell, and the difference is added to the initial-state shift. A defect's cell is aligned with the perfect one on the levels of the half of the atoms that lie furthest from the defect. The atoms described are any hydroxyl's O, the nearest metal to any H on metal and, where electrons are trapped, the nearby metal or pair of metals whose spheres gain most s electrons in r²SCAN. Beside an H, those must also match the metals that hold the electrons in our DFT code. If that leaves no O or no metal, the most changed one is added, which is that within 4 Å whose 1s level the defect moves most, up or down. In, Ga and Zn count as bonded to O within 2.65, 2.35 and 2.5 Å, and to H within 2.45, 2.2 and 2.25, and H to O within 1.3.", "film's_making": "The film is modelled by 8 cubic, periodic and stoichiometric cells of 174 atoms, with no surface and no hydrogen of their own. A learned potential cooled each from a melt, at 10 K/ps from 1,900 to 700 K, at no pressure. r²SCAN relaxed the cells to zero pressure, though a cube keeps a shear stress of about 1 GPa, and aged them: it put a vacancy (neutral, and +2) or a proton at each O, or a hydride beside each metal atom, relaxed, undid that and relaxed again, and kept any form that was over 0.04 eV lower with no O–O or metal–metal bond. A wider search can still find lower ones. A sputtered or ALD film isn't made so, and its structure may differ.", "known_errors": "An initial-state shift can have the wrong sign beside a defect: in our first 450 or so defects, r²SCAN's hole added 0.4 to 1.0 eV at a hydroxyl, and took 0.3 to 1.0 eV from a metal with trapped electrons, 0.2 ± 0.1 from a hydride's metal and 0.1 ± 0.2 from an O beside a vacancy. Beside a charged defect that was alone, with no free carriers, the shifts would be roughly 0.2 eV higher for each positive charge and lower for each negative one, which can be 100% of them, and that isn't added. The few drawn atoms leave the zero of the shifts with a hole unsure by about 0.04 eV, or 8% of a shift of 0.5 eV. In five defects' cells, a cutoff of 600 eV or four k-points moved r²SCAN's shifts by at most 0.01 eV, or 2% of their mean size. Between gases, such shifts were within about 5% of those of PySCF with all electrons, though each metal had only two or three gases. No larger cell was tried, and no second code has repeated a film.", "lab_check": "Against hydroxyls' measured O 1s shifts in eight crystalline hydroxides and oxyhydroxides, r²SCAN's were 14% (0.16 eV) off on average, mostly too small, which passes our bar of 25%. LAK's and HSE06's were 12% off. In amorphous InGaZnO₄, ZnGa₂O₄ and ZnAl₂O₄, seven separations of O 1s from a metal's line, less the same in that metal's own oxide, were 92% (0.23 eV) off in r²SCAN, which misses that bar, though the sources themselves scatter by 0.1 to 0.3 eV. The shifts of metal–metal bonds in GaSe and InSe had the right sign and were 33% too small, but are too few for a test. No shift at a vacancy or a hydride was checked.", "series": "XPS shifts: single H atoms in oxygen vacancies in amorphous In–Ga–Zn oxide (In:Ga:Zn = 3:2:1)", "cell": {"name": "cell 3, site 141", "atoms_with_no_defect": "In36 Ga24 Zn12 O102", "side_Å": 12.99, "film's_density_g/cm³": 6.15}, "charge": "−1", "hydrogen_is": "H on metal", "metals_about_the_vacant_site_in_the_perfect_film": "In2GaZn", "atoms_within_4_Å_of_the_defect_or_described_below,_by_their_numbers_in_this_cell,_xyz_in_Å": "the vacant site: 0.05 0.30 0.57; H 173: 0.00 0.00 0.00; Ga 53: 1.26 0.49 -0.96; Zn 67: -1.75 0.39 0.37; In 26: 0.74 -1.56 1.52; O 159: -0.20 -0.19 2.84; O 163: -1.28 2.16 1.20; O 161: -1.93 -0.68 -1.32; O 145: 2.39 -0.48 0.34; In 16: 0.30 1.84 2.66; O 97: 1.54 2.27 -0.57; O 100: -0.19 1.39 -2.50; O 137: -1.24 -2.47 1.15; O 143: 1.79 -0.47 -2.40; O 111: 1.04 -2.85 -0.29; O 148: 2.53 1.61 1.96; In 11: -0.74 3.07 -0.94; O 86: -2.96 -0.31 1.77; Ga 48: -1.70 0.40 -2.83; In 21: -1.12 -3.49 -0.69; Ga 58: 2.45 3.23 0.95; O 96: 0.95 3.72 1.98; Zn 62: 3.19 -2.26 -0.12; In 19: 1.51 -2.59 -2.57; Ga 49: 3.98 0.16 1.15; O 136: 2.31 -2.10 2.80; In 23: -2.28 0.05 3.80; In 24: -3.67 2.36 -1.07", "about_this_form": ["In r²SCAN this form's highest filled level lies over the conduction edge or within 0.3 eV of it, so in a larger cell the band may take its electrons.", "Its H is bonded as at charge +1, and metals nearby trap the two further electrons. Except in Ga-rich films with no In, such forms nearly always lie over their site's form at +1 in HSE06, even with the Fermi level at the conduction edge.", "The film doesn't go back once this defect is undone, so its changes include a lasting rearrangement."], "atoms": [{"line": "O 1s of atom 96", "is": "the most changed O within 4 Å", "neighbours_(and_how_many_O_each_metal_has)": "Ga at 1.82 Å (4 O), Ga at 1.88 Å (5 O), In at 2.10 Å (5 O)", "from_the_defect_Å": 3.81, "in_the_perfect_film": "Ga at 1.87 Å (4 O), Ga at 1.95 Å (5 O), In at 2.24 Å (6 O), In at 2.43 Å (6 O)", "moved_from_there_Å": 0.72, "initial-state_shift_in_r²SCAN_eV": 0.06, "of_which_the_change_from_the_perfect_film_eV": -0.54, "shift_with_the_hole_eV": {"r²SCAN": 0.24, "LAK": 0.25, "HSE06": 0.24}}, {"line": "Ga 2p of atom 53", "is": "the nearest metal to an H on metal", "neighbours": "O at 1.81, 1.85, 1.98 and 2.30 Å; H at 1.66 Å; nearest metal In at 3.26 Å", "from_the_defect_Å": 1.66, "in_the_perfect_film": "O at 1.83, 1.84, 1.88 and 1.89 Å; nearest metal In at 3.15 Å", "moved_from_there_Å": 0.23, "initial-state_shift_in_r²SCAN_eV": 0.4, "of_which_the_change_from_the_perfect_film_eV": 0.39, "shift_with_the_hole_eV": {"r²SCAN": 0.17, "LAK": 0.2, "HSE06": 0.18}}, {"line": "In 3d of atom 11", "is": "a metal with a share of the trapped electrons", "neighbours": "O at 2.21, 2.29, 2.35, 2.39 and 2.44 Å; nearest metal In at 3.02 Å", "from_the_defect_Å": 3.25, "in_the_perfect_film": "O at 2.09, 2.14, 2.22, 2.23, 2.26 and 2.43 Å; nearest metal Ga at 3.18 Å", "moved_from_there_Å": 0.43, "s_electrons_gained_in_r²SCAN": 0.15, "initial-state_shift_in_r²SCAN_eV": 0.54, "of_which_the_change_from_the_perfect_film_eV": -0.06, "shift_with_the_hole_eV": {"r²SCAN": -0.25, "LAK": -0.23, "HSE06": -0.29}}, {"line": "In 3d of atom 24", "is": "a metal with a share of the trapped electrons", "neighbours": "O at 2.11, 2.12, 2.21, 2.48 and 2.48 Å; nearest metal In at 3.02 Å", "from_the_defect_Å": 4.49, "in_the_perfect_film": "O at 2.08, 2.08, 2.16, 2.18, 2.27 and 2.35 Å; nearest metal Ga at 2.95 Å", "moved_from_there_Å": 0.31, "s_electrons_gained_in_r²SCAN": 0.09, "initial-state_shift_in_r²SCAN_eV": 0.11, "of_which_the_change_from_the_perfect_film_eV": 0.44, "shift_with_the_hole_eV": {"r²SCAN": -0.56, "LAK": -0.6, "HSE06": -0.6}}], "other_atoms_within_4_Å": {"columns": "the atom (and its neighbours), its distance from the defect in Å, its initial-state shift in r²SCAN, and the change in that from the perfect film, in eV", "rows": ["Zn 67 (3 O and 1 H, was 4 O) 1.81 1.18 1.04", "In 26 (5 O and 1 H, was 6 O) 2.20 0.74 0.36", "O 159 (In3, was In4) 2.34 0.15 0.39", "O 163 (In3Zn) 2.37 0.30 -0.11", "O 161 (InGaZn) 2.43 0.33 0.03", "O 145 (InGa2Zn) 2.46 0.33 0.24", "In 16 (5 O, was 6 O) 2.61 0.45 0.14", "O 97 (In2Ga2) 2.72 0.38 -0.01", "O 100 (In2Ga2, was In2Ga) 2.86 -0.05 0.03", "O 137 (In2Ga) 2.99 0.41 0.05", "O 143 (InGa2) 3.03 0.08 0.00", "O 111 (In4Zn) 3.05 0.20 0.01", "O 148 (In2Ga2, was In2Ga) 3.13 0.16 0.24", "O 86 (InGaZn2) 3.30 0.67 0.16", "Ga 48 (4 O) 3.32 -0.08 0.02", "In 21 (5 O) 3.73 0.11 0.09", "Ga 58 (5 O) 3.81 -0.13 -0.09", "Zn 62 (5 O) 3.91 -0.27 0.07", "In 19 (6 O) 3.95 0.05 0.03", "Ga 49 (5 O, was 4 O) 3.98 0.32 0.11", "O 136 (InGaZn) 3.98 -0.10 0.08", "In 23 (6 O) 3.99 0.17 -0.01"]}, "initial-state_shifts_in_r²SCAN_of_the_cell's_101_O": {"mean_change_from_the_perfect_film_of_the_13_within_4_Å_eV": 0.04, "greatest_eV": {"here": 0.69, "at_the_same_sites_in_the_perfect_film": 0.74}, "number_over_+0.8_eV": {"here": 0, "at_the_same_sites_in_the_perfect_film": 0}}, "rough_addition_to_the_shifts_beside_the_defect_if_it_were_alone,_with_no_background_or_free_carriers,_as_a_point_charge_in_the_film's_calculated_static_permittivity_eV": -0.19, "mean_seconds_for_one_hole_on_16_vCPUs,_with_the_last_two_starting_from_r²SCAN's_orbitals": {"the start in PBEsol": 273, "r²SCAN": 454, "LAK": 542, "HSE06": 3015}, "run_times": ["r²SCAN ground state, with core levels and field gradients, in VASP, 2 runs (174 atoms): 482 to 928 s each on 16 vCPUs (AMD EPYC, Intel Xeon).", "single points with a core hole in r²SCAN, then LAK, then HSE06, in VASP, 4 runs (174 atoms): 3,006 to 4,894 s each on 16 vCPUs (AMD EPYC, Intel Xeon).", "LAK ground state, with core levels and field gradients, in VASP (174 atoms): 567 s on 16 vCPUs (AMD EPYC).", "HSE06 ground state, with core levels and field gradients, in VASP (174 atoms): 2,664 s on 16 vCPUs (AMD EPYC)."]}